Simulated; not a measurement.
{"formula": "K2HfIrO6", "space_group": "Fm-3m", "property": "band gap", "method": {"name": "HSE06, without phonons or spin–orbit coupling", "program": "dft", "known_error": "In our one test on a magnet of a 4d or 5d metal HSE06's gap was about 2 eV wider than the measured one, and in 44 magnetic insulators of 3d metals it missed by 0.7 eV on average."}, "notes": ["Whether the gap is direct is judged in the zone of the magnetic cell, which is twice as large as the crystal's primitive cell and folds its bands.", "HSE06 with spin–orbit coupling isn't set up here for magnets.", "Spin–orbit coupling, which is left out, may change this gap.", "The remaining notes are on the crystal's structure and ground state.", "Without a U, r²SCAN can turn an insulating oxide or halide with moments into a metal.", "The magnetic orders were compared without spin–orbit coupling, which is strong on Ir, and can change which is lowest.", "r²SCAN can give a metal moments that are too large, or that the real one lacks, and can choose the wrong order."], "caution": "Some of these results are doubtful; see the notes after them.", "values": {"band_gap_eV": 0.74, "gap_type": "indirect", "least_direct_gap_eV": 0.97, "band_gap_with_spin_orbit_eV": null}, "structure": {"cell": {"a": 7.987}, "sites": [["K", "8c", 0.25, 0.25, 0.25], ["Hf", "4a", 0, 0, 0], ["Ir", "4b", 0.5, 0.5, 0.5], ["O", "24e", 0.2591, 0, 0]], "relaxed_in": "r²SCAN", "starting_structure": "a calculated one from the Open Quantum Materials Database"}, "ground_state": {"method": "r²SCAN", "program": "dft", "energy_above_hull_meV_per_atom": 0, "band_gap_eV": 0.0, "band_gap_with_spin_orbit_eV": 0.0, "magnetic_order": "antiferromagnetic"}, "notes_on_the_results": {"notes": ["HSE06 can hold up moments and open a false gap in a compound of a 4d or 5d metal that is really a metal, as many ruthenates and molybdates are.", "The structure was relaxed as a metal's, since r²SCAN leaves it no gap."]}, "run_times": {"this_property": ["HSE06 single point with band energies, 3 runs (20 atoms, 64 k-points, spin-polarised): from 59 s (bands at 2 k-points) to 88 s (bands at 3 k-points) on 16 vCPUs (Intel Xeon), summing to 3.7 min.", "PBEsol+U single point, 4 runs (20 atoms, 18 k-points, spin-polarised): 9 to 14 s each on 4 vCPUs (Intel Xeon), summing to 44 s.", "PBEsol+U search for the lowest filling of the orbitals (20 atoms, 18 k-points, spin-polarised, light settings): 53 s on 4 vCPUs (Intel Xeon).", "Together these used 66 vCPU-minutes."]}}